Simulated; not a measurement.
{"property": "core-level binding energies and their shifts (XPS)", "surface": "Mo(110), with half a layer of O in threefold hollows (2×1)", "species": "H (hydrogen atom), adsorbed whole. It is bonded to 3 Mo of the surface, in a hollow with no atom of the next layer beneath it.", "structure_from": "r²SCAN+rVV10 in our DFT code relaxed it, after a search with a learned potential. It's the lowest structure found in which the adsorbate stays whole, and its reactions, which may lead lower, weren't searched for. In that functional it lies at -2.80 eV from the clean slab and the free adsorbate.", "series": ["Core levels after adsorption of single atoms on Mo(110), with half a layer of O in threefold hollows (2×1), changing the element", "Core levels after adsorption of H on metals with adsorbed O, changing the metal, with its usual cover of O", "Core levels after adsorption of H on the metals, nitrides and oxides that meet in selective deposition, changing the surface"], "slab": "The slab was cut from the bulk crystal, with 4 atomic layers. The lowest 2 are held at the bulk's places. Here its cell has 64 Mo, 8 O and H in all, on 1.12 nm², which makes 0.89 of the added species per nm². The pattern of O is borrowed from W(110).", "definition": "A binding energy is the energy that takes one electron out of that atom's core shell, with the other electrons relaxed and the nuclei held, as in the main line of an X-ray photoelectron spectrum (XPS). It counts from the Fermi level. For a shift from a gas, the clean face's work function is added. A shift is this line less the other, so that a positive one is a higher binding energy. Its initial-state part is the change in the depth of the shell's Kohn–Sham level without a hole, and its final-state part is the rest, which is negative where the hole is better screened. Satellites, multiplets and vibrations are left out.", "method": "Plane-wave PAW DFT in VASP 6.6.1, in r²SCAN, RPBE and PBEsol, all on that one structure, with a cutoff of 450 eV, real-space projectors, Gaussian smearing of 0.15 eV, a Γ-centred 3×3 mesh, and the Coulomb kernel cut off across the vacuum. The PAW files are Mo_sv, O and H. Each energy is the difference of two self-consistent total energies, with and without the hole (ΔSCF). The hole is spherical and has no spin, and the rest of the core is frozen. The runs have no spin. The electron goes to the Fermi level. Our own classical correction, for a charge and its mirror image with the calculated dipole, takes out the repulsion of the hole's periodic images. Charges are Bader's, from critic2, and count the hole's own. They're only a rough guide to a shift, since a hole makes its atom's basin swell, and the border between two atoms of one element moves easily. So a species' gain of Bader electrons overstates what the hole draws from the slab, most of all where its atom is bonded to the surface. A bond here is a distance within about 0.4 Å of the sum of two covalent radii.", "scale": "The calculation gives only differences, so each functional is made to match one measured line of each element, which no shift depends on: Mo 3d5/2 at 227.9 eV from the Fermi level in molybdenum (as given by the X-Ray Data Booklet).", "known_errors": "Our lab check was on faces of metals, clean and with atoms or small molecules. r²SCAN missed 19 measured shifts of the substrate's own top atoms by 0.07 eV on average, or 20% of their mean size (RPBE by 0.06 eV and PBEsol by 0.06 eV), and by 0.1 at most, and had the right sign in 15 of the 15 of 0.2 eV or more. It missed 34 binding energies by 0.20 eV on average, or 0.05% (RPBE by 0.26 eV and PBEsol by 0.27 eV), and by 0.7 at most. In a change of those from one species or surface to another it missed by 0.29 eV, or 23% of the changes' mean size. That met our own marks. On the molecules by which we chose the PAW files, r²SCAN's shifts differed on average from those of all-electron PySCF, whose whole core relaxes, by 0.17 eV for Mo (3%; 4 molecules; 0.04 eV in the final-state part alone). In tests on Al, Cu or Ru, a line moved by 0.02 eV on average and 0.07 at most with the holes twice as far apart, at the same coverage (6 holes, in PBEsol); by 0.01 eV on average and 0.02 at most with a finer k-mesh (6 holes, in PBEsol); by 0.04 eV on average and 0.14 at most with a cutoff of 600 eV and exact projectors (6 holes, in r²SCAN). At the top of a tall species the holes' distance moved one by 0.11 eV. No thicker slab of a metal was tested. No shift of a surface species from a free molecule was checked against measurements, and such a one also has the error of the face's vacuum level. The lines are for this coverage, and include the field of the species in the other cells. In three PBEsol tests outside metals, a quarter of the coverage moved a line by 0.14 to 0.37 eV, or 14 to 27% of the species' change to the vacuum level. A line also depends on its structure: bonds 0.02 Å shorter moved one molecule's Hf 4f by 0.22 eV.", "substrate": {"about": "Its own lines are of a hole in a supercell of 64 atoms of the bulk crystal, at the slab's calculated lattice. The scales' crystals have lattices of their own, so even a pure metal's line can differ a little from the one that sets its scale.", "binding_energy_eV": {"Mo 3d5/2": {"r²SCAN": 227.9, "RPBE": 227.9, "PBEsol": 227.9}}, "clean_face's_work_function_eV": {"r²SCAN": 5.09, "RPBE": 4.9, "PBEsol": 5.16}, "work_function_with_the_species_in_r²SCAN_eV": 5.15}, "lines": [{"line": "Mo 3d5/2", "atom": "Mo1", "which_is": "surface Mo bonded to H, 2 O and 10 Mo", "atoms_like_it_with_itself": 1, "bond_lengths_ang": {"H": [2.03], "O": [2.04, 2.06], "Mo": "2.64 to 3.19"}, "height_over_the_clean_face's_outermost_heavy_atom_ang": -1.1, "binding_energy_eV": {"r²SCAN": 228.32, "RPBE": 228.27, "PBEsol": 228.26}, "shifts": [{"from": "the substrate's own line", "eV": {"r²SCAN": 0.43, "RPBE": 0.37, "PBEsol": 0.36}, "initial-state_part_in_r²SCAN_eV": 0.53, "final-state_part_in_r²SCAN_eV": -0.1}], "in_r²SCAN": {"bader_charge_without_and_with_the_hole_e": [0.73, 0.26], "correction_for_the_hole's_images_already_included_eV": 0.0}}, {"line": "Mo 3d5/2", "atom": "Mo2", "which_is": "surface Mo bonded to O, H and 10 Mo", "atoms_like_it_with_itself": 2, "bond_lengths_ang": {"O": [2.05], "H": [2.08], "Mo": "2.60 to 3.21"}, "height_over_the_clean_face's_outermost_heavy_atom_ang": -1.2, "binding_energy_eV": {"r²SCAN": 228.06, "RPBE": 228.01, "PBEsol": 228.0}, "shifts": [{"from": "the substrate's own line", "eV": {"r²SCAN": 0.16, "RPBE": 0.11, "PBEsol": 0.11}, "initial-state_part_in_r²SCAN_eV": 0.28, "final-state_part_in_r²SCAN_eV": -0.12}], "in_r²SCAN": {"bader_charge_without_and_with_the_hole_e": [0.47, 0.02], "correction_for_the_hole's_images_already_included_eV": 0.0}}], "agreement_of_the_functionals": {"shifts_whose_sign_they_agree_on": 2, "shifts_whose_sign_they_disagree_on": 0, "their_mean_span": "0.06 eV, or 20% of the shifts' mean size"}, "clean_face's_top_atoms'_binding_energies_in_r²SCAN_eV": ["Mo bonded to 2 O and 10 Mo, 1.1 Å deep: 228.29", "Mo bonded to O and 10 Mo, 1.2 Å deep: 228.05", "Mo bonded to 14 Mo, 3.4 Å deep: 228.01"], "structure": {"about": "In Å, with z along the outward normal. The atoms with lines are numbered, and the rest of the species and the slab's nearest atoms follow.", "cell_ang": [[10.891, 0.0, 0.0], [-3.63, 10.268, 0.0], [0.0, 0.0, 18.0]], "atoms": ["Mo1 0.00 0.00 0.00", "Mo2 1.70 2.70 -0.06", "H 1.42 0.98 1.07", "O -1.42 0.96 1.12", "O 3.16 3.52 1.13", "O -0.51 -1.64 1.13", "Mo -0.90 2.58 0.00", "Mo 2.64 0.09 -0.03", "Mo 2.73 3.89 -2.21", "Mo 0.81 5.23 -0.06", "Mo -0.90 -1.25 -2.22", "Mo 0.90 1.33 -2.26", "Mo 0.93 -2.56 0.01", "Mo -2.82 0.12 -0.07", "Mo 4.57 2.57 0.00", "Mo -0.01 3.89 -2.27", "Mo -1.91 -2.45 -0.07", "Mo 3.66 5.13 0.00", "Mo -1.81 1.32 -2.21", "Mo 1.81 -1.24 -2.26", "O 4.08 0.94 1.12", "Mo 3.64 1.32 -2.21"]}, "run_times": ["the ground state of a slab in VASP, in PBEsol and then RPBE and then r²SCAN (73 atoms): 1,981 s on 16 vCPUs (AMD EPYC).", "a core hole of a slab in VASP, in PBEsol and then RPBE and then r²SCAN, 2 runs (73 atoms): 1,933 to 2,309 s each on 16 vCPUs (AMD EPYC, Intel Xeon)."]}